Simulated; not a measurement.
{"formula": "Cs2PtTeO6", "space_group": "P-3m1", "property": "lattice thermal conductivity", "of": {"temperature_K": 600}, "method": {"name": "the phonons' Boltzmann equation with three-phonon, four-phonon and isotope scattering, and wave-like tunnelling between branches, on forces from r²SCAN", "program": "The DFT code, phono3py 4.13 and FourPhonon 1.3, with our own scripts for the force constants", "known_error": "In our tests near 300 K, some in PBEsol, crystals that were too anharmonic for this method or had imaginary modes came out at 0.3 to 4 times the measured value."}, "notes": ["The crystal is taken as perfectly ordered, and any mixing of its elements on one kind of site, as in a solid solution, would usually lower the conductivity, and greatly if their masses differ widely.", "Wavevectors q are in the reciprocal axes of the conventional cell.", "The values leave out spin–orbit coupling.", "The remaining notes are on the crystal's structure and ground state.", "In our tests on compounds of Rh, Ir, Pd, Pt or Au with oxygen or a halogen, the gap in r²SCAN was typically 30 to 50% narrower than HSE06's, which may itself be too wide.", "With spin–orbit coupling a gap in r²SCAN is usually too narrow, so it needn't be nearer the real one than the gap without."], "caution": "Some of these results are doubtful; see the notes after them.", "structure": {"cell": {"a": 6.434, "c": 5.432}, "sites": [["Cs", "2d", "1/3", "2/3", 0.1992], ["Pt", "1a", 0, 0, 0], ["Te", "1b", 0, 0, 0.5], ["O", "6i", 0.1315, 0.8685, 0.7385]], "relaxed_in": "r²SCAN", "starting_structure": "a guess, made by putting other elements into another crystal's structure, and relaxing or resizing it with learned potentials"}, "values": {"conductivity_W_per_m_K": null}, "ground_state": {"method": "r²SCAN", "program": "dft", "energy_above_hull_meV_per_atom": 0, "magnetic_order": "none"}, "notes_on_the_results": {"notes": ["The conductivity isn't settled, since at 600 K the calculated widths of its phonons are on average 10.7% of their frequencies, and we trust this perturbation theory only up to 8%. Without four-phonon scattering, whose calculated rates are unsure once they are so high, the mean width would be 3.5%. The fitted force constants give no imaginary phonon.", "The solution itself came to 4.03 W/(m K), as a mean over directions. That and the figures below may be far off, and count as no values. In our tests, crystals that were too anharmonic mostly came out at 0.4 to 0.9 times their measured conductivities, but CuI at 4 times. The force constants were fitted to the forces in 96 randomly displaced supercells, with Born charges found by perturbation theory with r²SCAN.", "By direction, the solution came to 0.39 W/(m K) in the plane of a and b, and 11.3 along c.", "The heat capacity is 1.98 MJ/(m³ K). In displacements as large as classical thermal motion's, the cubic forces are 21% of the harmonic ones. The strongest bonds set that figure, which says little of a loosely held atom. Over all the modes, most of which carry little heat, the phonons' widths are on average 10.7% of their frequencies, and would be 3.5% without four-phonon scattering. Four-phonon collisions make 24% of the scattering of those that carry the heat.", "Half of the heat is carried by phonons below 184 cm⁻¹, and nine tenths below 332, in a spectrum that reaches 706 and whose widest gap runs from 595 to 633. Half is carried by free paths of over 14 nm, in modes that hold 1.6% of the heat capacity. Half is carried by phonons that are faster than 7.3 km/s, and half by those that live longer than 2.2 ps. These medians follow whichever modes still carry the heat, so more scattering can raise them. Those figures are of the mean over directions. In the worst one, half of the heat is carried by modes that hold 0.48% of the heat capacity, and the carriers' velocities have a median component that way of 1.2 km/s, and their lifetimes a median of 1.5 ps. In the best, those are 1.4%, 7.4 km/s and 2.2 ps.", "By frequency, 66% of the heat is carried below 200 cm⁻¹, and from there, in steps of 50 cm⁻¹, the shares are 6, 4, 17 and 2%, with 5% above 400. By branch, counted from the lowest at each wavevector, the first 6 carry 1, 1, 1, 4, 1 and 0%, and the other 24 together 91%.", "These are the 8 modes with the largest shares of the heat on this mesh of 891 wavevectors, each with its number of equivalent wavevectors, its frequency, speed and lifetime, and their joint share: branch 12 at q = (4/9, 1/9, 4/11), ×12, 184 cm⁻¹, 7.5 km/s, 5.7 ps, 2.7%; branch 12 at q = (1/9, 1/3, 4/11), ×12, 184 cm⁻¹, 7.5 km/s, 5.7 ps, 2.7%; branch 12 at q = (1/3, 2/9, 4/11), ×12, 184 cm⁻¹, 7.5 km/s, 5.5 ps, 2.6%; branch 12 at q = (2/9, 1/3, 4/11), ×12, 184 cm⁻¹, 7.5 km/s, 5.4 ps, 2.6%; branch 12 at q = (1/9, 2/9, 4/11), ×12, 184 cm⁻¹, 7.5 km/s, 5.4 ps, 2.6%; branch 12 at q = (1/3, 1/9, 4/11), ×12, 184 cm⁻¹, 7.5 km/s, 5.1 ps, 2.5%; branch 12 at q = (2/9, 2/9, 4/11), ×12, 184 cm⁻¹, 7.5 km/s, 5.1 ps, 2.4%; branch 12 at q = (2/9, 1/9, 4/11), ×12, 184 cm⁻¹, 7.5 km/s, 5.1 ps, 2.4%. The modes nearest Γ also stand for the longer waves that the mesh misses, so their shares, and those of the lowest frequencies, depend on the mesh. The four-phonon rates are sampled at random, so the lifetime and share of a mode that is scattered mostly that way can be far off.", "It would be 63% higher without four-phonon scattering, 7% higher with one isotope of each element, and 3% lower by relaxation times, which treat every collision as resisting the flow. The rise without four-phonon scattering is more than those collisions' share suggests, partly since it rests on modes with little other scattering, which are sampled coarsely. Tunnelling between modes gives 5% of it, or 0.22 W/(m K), which is left out of the shares of the heat above. In grains of 100 nm, whose walls scatter every phonon, it is 3.46 W/(m K), or 86% as much. That includes 0.22 W/(m K) of tunnelling, which was calculated again with the walls' scattering added to the modes' widths. Of the heat in those grains, tunnelling aside, half is carried below 184 cm⁻¹ and nine tenths below 341, and the lowest three branches carry 3%. With tunnelling, the conductivity within such a grain is 0.37 W/(m K) along a, 0.37 along b and 9.64 along c. Tunnelling isn't calculated again for the mean values without four-phonon scattering and with one isotope of each element, but is held at 0.22 W/(m K).", "By the fitted force constants, the lowest optical mode at Γ is 25 cm⁻¹, moving the atoms mostly along c, with 61% of its kinetic energy on Cs, 19% on Pt and 11% on Te; and the lowest mode of the waves that double the cell, at M, is 11 cm⁻¹, moving the atoms mostly along c, with 46% of its kinetic energy on Pt, 29% on Te and 22% on O. Under 40 cm⁻¹ the fit can be off by tens of cm⁻¹, and can hide a weak instability. A mode can be low because its atoms are heavy, so these shares needn't show which atom is held most loosely.", "At 600 K its phonons are strongly damped. Heat then also shifts their frequencies, which is left out, and can change the value by a third or more.", "In its harmonic spectrum, by frozen waves, a mode at Γ or on the zone's boundary is too soft, beside the calculation's noise, to be sure of its frequency or that it's real."]}, "run_times": {"this_property": ["Drawing of randomly displaced supercells: 2 s on 4 vCPUs (AMD EPYC).", "r²SCAN single point, 88 runs: from 15 s (30 atoms, 4 k-points) to 57 s (40 atoms, 2×2×2 k-mesh) on 4 vCPUs (Intel Xeon), summing to 44 min.", "r²SCAN single point, 12 runs (50 atoms): from 6 s to 21 s (both of those: 6 k-points) on 16 vCPUs, summing to 2.5 min.", "r²SCAN DFPT permittivity and Born charges with their ground state (10 atoms, 60 k-points, further k-points of its own for the field's response): 10 s on 16 vCPUs (AMD EPYC).", "phono3py and FourPhonon, phonon Boltzmann transport with three-phonon scattering and randomly sampled four-phonon processes, after a fit of force constants to given forces (10 atoms, 891 three-phonon q-points): 3.3 min on 16 vCPUs (Intel Xeon).", "Together these used 4.5 vCPU-hours."]}}